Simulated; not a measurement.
{"formula": "Ga4SnO8", "space_group": "C2/m", "property": "large polarons", "method": {"name": "r²SCAN, by Fröhlich's model and Feynman's solution of it, from the band masses, the Born charges and the vibrations at Γ", "program": "dft", "known_error": "In our tests on six simple semiconductors and halides, the electrons' coupling lay within 20% of the value that follows from measurements in five (listed by Devreese, arXiv:cond-mat/0004497) and was half of it in CuCl (whose measured phonon we took from memory), and holes, edges of d or f bands and compounds of Pb, Bi or Po weren't tested."}, "notes": ["Spin–orbit coupling is left out. Where an edge is made of the levels of Sn, other than s levels, it can change that carrier's mass severalfold, and the other values change with the mass.", "Masses are in electron masses, at the polar phonons' energy from each band edge, and α is the Fröhlich coupling. The model leaves out short-range forces, which can trap a carrier whatever its α.", "Here k is in the reciprocal vectors of the cell that is given.", "The remaining notes are on the crystal's structure and ground state.", "The gap in r²SCAN is typically 20 to 30% too narrow, by our tests."], "structure": {"cell": {"a": 12.133, "b": 3.093, "c": 9.591, "beta": 123.43}, "sites": [["Ga", "4i", 0.2395, 0, 0.6335], ["Ga", "4i", 0.4649, 0, 0.2932], ["Sn", "2a", 0, 0, 0], ["O", "4i", 0.1037, 0, 0.6827], ["O", "4i", 0.172, 0, 0.2278], ["O", "4i", 0.3543, 0, 0.54], ["O", "4i", 0.4372, 0, 0.0835]], "relaxed_in": "r²SCAN", "starting_structure": "a calculated one from the Open Quantum Materials Database"}, "values": {"electron_frohlich_coupling": 1.26, "electron_polaron_binding_meV": 93, "electron_polaron_mass_m_e": 0.36, "hole_frohlich_coupling": 5.4, "hole_polaron_binding_meV": 426, "hole_polaron_mass_m_e": null, "mean_longitudinal_polar_phonon_meV": 73}, "ground_state": {"method": "r²SCAN", "program": "dft", "energy_above_hull_meV_per_atom": 10, "magnetic_order": "none"}, "notes_on_the_results": {"notes": ["ε∞ is 3.64 and ε₀ is 9.68, and 1/ε∞ − 1/ε₀, as a mean over directions, is 0.171. The longitudinal polar modes that screen most lie between 41 and 95 meV.", "Electrons, at Γ: the conductivity mass is 0.28, and α uses ⟨√m⟩² = 0.28. Summed over the polar modes, α is 1.26, and with a mean phonon of 73 meV the length √(ħ/2mω) is 13.7 Å. The polaron is bound by 93.3 meV, and its mass is 0.36.", "Holes, at a point near k = (0.45, 0, −0.2): the conductivity mass is 5.1, and α uses ⟨√m⟩² = 5.1. Summed over the polar modes, α is 5.40, and with a mean phonon of 73 meV the length √(ħ/2mω) is 3.2 Å. The polaron is bound by 426 meV, and its mass is 34. With the band's anisotropy, the coupling adds to the polaron's mass, to first order, as α = 6.75 would in a round band. By direction and band, the masses run from about 1.7 to 15 or more, so one mass stands for them only roughly. The polaron's mass counts as no value, since at so strong a coupling it rises steeply with any error in α, and the carrier may trap itself. At Γ the valence bands are within 0.04 eV of this edge, which a parabola with that conductivity mass wouldn't be, so the holes' values are rough.", "Each band within 0.12 eV of an edge is calculated out to 0.4 Å⁻¹ from it, and interpolated smoothly between the calculated directions. The conductivity mass is from the carriers' mean squared speed in those bands, by Boltzmann's weights. Their kT is set to two fifths of the phonons' energy, so that a parabolic band's current would be carried at that energy.", "For the coupling and the range of masses, a band is taken as a parabola in each direction, which understates α and the polaron's mass where it flattens further out. Where it doesn't reach the phonons' energy, the parabola is fitted where it comes nearest to that, and is rough. In the coupling, a split-off band counts by its Boltzmann factor at 300 K, or is left out if it's over 0.04 eV away and flat in some direction. A polaron's mass is the conductivity mass times the factor that Feynman's whole solution gives for the ellipsoid that best fits its band."]}, "run_times": {"this_property": ["r²SCAN DFPT Γ-point phonons, permittivity and Born charges with their ground state (13 atoms, 108 k-points, 160-point k-mesh for the field's response in a reduced basis): 13 min on 16 vCPUs (AMD EPYC).", "r²SCAN single point with band energies, 2 runs (13 atoms, 81 k-points): 4 s (bands at 105 k-points) and 5 s (bands at 196 k-points) on 16 vCPUs (AMD EPYC).", "Together these used 3.6 vCPU-hours."]}}